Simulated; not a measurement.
{"formula": "RbCaBrCl2", "space_group": "P4/mmm", "property": "spin–orbit splittings at the band edges", "method": {"name": "r²SCAN with spin–orbit coupling", "program": "dft", "known_error": "In our tests on 11 semiconductors with no atom heavier than tellurium, r²SCAN's split-off energies were typically 5% under the measured ones (in Carrier and Wei, arXiv:cond-mat/0403409), while its gaps are usually too narrow, and its spin splittings have had only one test against measurement (Sakano et al., arXiv:1205.3005)."}, "notes": ["The bands, and so the gap, were made self-consistent with spin–orbit coupling, with no atom moved.", "The crystal has an inversion, which with time reversal keeps every level twofold, so no band's spins are split.", "The remaining notes are on the crystal's structure and ground state.", "The gap of a halide in r²SCAN+rVV10 is typically 25 to 35% too narrow, by our tests."], "values": {"r²SCAN_gap_without_the_coupling_eV": 5.42, "r²SCAN_gap_with_the_coupling_eV": 5.32, "valence_top_at": "A", "conduction_bottom_at": "Γ", "valence_spin_splitting_meV": 0, "valence_spin_splitting_coefficient_α_eV_Å": 0, "conduction_spin_splitting_meV": 0, "conduction_spin_splitting_coefficient_α_eV_Å": 0}, "structure": {"cell": {"a": 5.322, "c": 5.66}, "sites": [["Rb", "1a", 0, 0, 0], ["Ca", "1d", 0.5, 0.5, 0.5], ["Br", "1c", 0.5, 0.5, 0], ["Cl", "2e", 0, 0.5, 0.5]], "relaxed_in": "r²SCAN+rVV10", "starting_structure": "a calculated one from the Alexandria database"}, "ground_state": {"method": "r²SCAN+rVV10", "program": "dft", "energy_above_hull_meV_per_atom": 29, "magnetic_order": "none"}, "notes_on_the_results": {"notes": ["Without the coupling, the valence edge at A has three levels within 152 meV. With it, the second pair of levels there lies 171 meV lower than the first, and the third 261 meV lower. The closest fit to one threefold level has a split-off energy of 145 meV. That doesn't count as a value, since the fit misses one of the levels by 63 meV.", "Without the coupling, the conduction edge isn't a threefold level that lies clear of the other bands, so it gets no split-off energy."]}, "run_times": {"this_property": ["r²SCAN single point, 2 runs (5 atoms): 4 s (54 k-points) and 5 s (250 k-points) on 4 vCPUs (AMD EPYC).", "r²SCAN single point with band energies, 2 runs (5 atoms, 54 k-points): 5 s (bands at 20 k-points) and 6 s (bands at 58 k-points) on 4 vCPUs (AMD EPYC).", "r²SCAN+SOC single point with band energies (5 atoms, 54 k-points, with a search for the band edges over many further k-points): 5 s on 16 vCPUs (Intel Xeon).", "Together these used 2.7 vCPU-minutes."]}}